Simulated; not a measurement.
{"formula": "MnFeIrGa", "space_group": "F-43m", "property": "Mössbauer parameters", "of": {"nucleus": "193Ir"}, "method": {"name": "r²SCAN", "program": "dft", "known_error": "These runs use the DFT code's usual PAW data, as the ground state did."}, "notes": ["The hyperfine field rests on the calculated magnetic order, leaves out its orbital and dipolar parts, which can be as large, and isn't given as a value. It has hardly been tested at this nucleus, and may be several times off.", "Spin–orbit coupling is left out, which can move the gradients at and beside Ir. In our tests it moved some heavy elements' by next to nothing, and Bi's in Bi₂Se₃ by over half.", "The gradients are those of the magnetic state, whose order, uneven filling of the orbitals or slight distortion can give a site a gradient or an asymmetry that the structure's symmetry forbids.", "The line was fitted to shifts from −2.26 to +0.26 mm/s, so one outside that range may be further off.", "The remaining notes are on the crystal's structure and ground state.", "r²SCAN puts the magnetic metals Cr, Fe and Co too low in energy beside many of their compounds, so one that has been made can seem unstable, most of all where that element is among its competing phases.", "r²SCAN can give a metal moments that are too large, or that the real one lacks, and can choose the wrong order."], "caution": "The crystal's structure or ground state is in some doubt; see the notes after the results.", "structure": {"cell": {"a": 5.966}, "sites": [["Mn", "4a", 0, 0, 0], ["Fe", "4c", 0.25, 0.25, 0.25], ["Ir", "4d", 0.75, 0.75, 0.75], ["Ga", "4b", 0.5, 0.5, 0.5]], "relaxed_in": "r²SCAN", "starting_structure": "a calculated one from the Open Quantum Materials Database"}, "values": {"sites": {"Ir": {"isomer_shift_mm_per_s": 0.28, "quadrupole_splitting_mm_per_s": 0.66, "Vzz_1e21_V_per_m2": 4.29, "asymmetry": 0, "Vzz_axis": "along ⟨111⟩ (along its bonds to Ga and Mn)", "contact_hyperfine_field_T": null}}}, "ground_state": {"method": "r²SCAN", "program": "dft", "energy_above_hull_meV_per_atom": 69, "magnetic_order": "antiferromagnetic"}, "notes_on_the_results": {"notes": ["The parameters are for atoms at rest. Velocities are for the γ ray of 73 keV. The splitting has the sign of eQVzz, for the ground level's tabulated quadrupole moment Q of +751 mb (Stone, IAEA, INDC(NDS)-0833, 2021).", "At Ir the calculation gives a contact hyperfine field of size 25.1 T.", "By Löwdin's projections in the DFT code, Ir's d orbitals hold 8.16 electrons, and dxy + dx²−y² − (dxz + dyz)/2 − dz² is +0.08, with z along the axis of Vzz. These counts move charge from anions to cations, so they compare only between sites with like neighbours, and to about 0.03 electron. A positive imbalance makes Vzz more positive, but uneven p orbitals, which aren't counted, often outweigh it.", "The isomer shift is against Ir metal, from the density at the nucleus by a straight line that is fitted to the measured shifts of 7 sites. So few sites make the known error itself unsure, and five of them are complex ions, which we calculated in salts of our own choice.", "The structure's symmetry would allow no gradient at Ir, but the magnetic order, or a distortion too slight to be shown, breaks that symmetry.", "The remaining notes are on the crystal's structure and ground state.", "In its magnetic order, a distortion strains the crystal by up to 1.3% and shifts atoms by up to 0.04 Å, which is averaged out in the structure that is given."]}, "run_times": {"this_property": ["r²SCAN single point with electric field gradients (8 atoms, 4,000 k-points, spin-polarised): 64 s on 16 vCPUs (Intel Xeon).", "r²SCAN single point with electric field gradients on a coarser k-mesh as a check (8 atoms, 2,025 k-points, spin-polarised): 3.4 min on 4 vCPUs (Intel Xeon).", "r²SCAN single point (8 atoms, 864 k-points, spin-polarised): 76 s on 4 vCPUs (AMD EPYC).", "Together these used 36 vCPU-minutes."]}}